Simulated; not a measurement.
{"formula": "Nb4CoGa", "space_group": "P4/mcc", "property": "orbital make-up of the electronic states", "method": {"name": "r²SCAN, with Löwdin's projections of the states", "program": "our DFT code", "known_error": "In our tests on 61 crystals, our DFT code and VASP agreed within 0.05 eV on a centre and 1 point on a share nine times in ten, but another choice of orbitals often changes a share by 10 to 60% of itself, and typically moves a centre by 0.1 eV, or by 0.3 for an early metal's d and 0.7 for a metal's p."}, "notes": ["Our DFT code projects the states on free atoms' orbitals, made orthogonal by Löwdin's method, and our own script averages over energy, so counts and shares are approximate.", "A shell's centre is the mean energy of the middle 80% of its filled states, over all its element's atoms, and its marks are the means around their 10% and 90% points. Its count includes its share of the bonds, so a formally empty shell has one too.", "Energies are from the Fermi level, and states are counted down to −12 eV, or −17 for Nb 4d, Ga 4s and Ga 4p. A shell may have gaps between its marks, so its centre is a mean and needn't be a level. Weight in a distant band can pull a mark far out, and the centre too.", "Densities of states are of both spins, and are converged to about 5%, except beside narrow peaks and in dips. Those at the Fermi level are averaged over about 0.1 eV, so beside a steep edge they take in its tail.", "The rest of the states lies in shells that aren't named, such as most elements' outer s, or in no orbital, as between the atoms. Most metals' empty p shells aren't projected on, so their neighbours' counts and shares take in part of that weight.", "The remaining notes are on the crystal's structure and ground state.", "r²SCAN puts the magnetic metals Cr, Fe and Co too low in energy beside many of their compounds, so one that has been made can seem unstable, most of all where that element is among its competing phases."], "values": {"filled_shells": {"Nb 4d": {"electrons_per_atom": 4.2, "centre_eV": -1.96, "lower_mark_eV": -4.0, "upper_mark_eV": -0.5}, "Co 3d": {"electrons_per_atom": 7.8, "centre_eV": -2.2, "lower_mark_eV": -3.5, "upper_mark_eV": -0.7}, "Ga 4s": {"electrons_per_atom": 1.0, "centre_eV": -7.06, "lower_mark_eV": -9.1, "upper_mark_eV": -2.5}, "Ga 4p": {"electrons_per_atom": 2.4, "centre_eV": -2.84, "lower_mark_eV": -6.6, "upper_mark_eV": -0.7}}, "states_at_the_fermi_level_per_eV_per_atom": 0.85, "mean_states_per_eV_per_atom_in_ranges_from_the_fermi_level": {"−1.5 to 0 eV": 1.14, "−0.3 to 0 eV": 0.79, "0 to 0.3 eV": 0.8, "0 to 1.5 eV": 0.77}, "shares_at_the_fermi_level_percent": {"Nb 4d": 70, "Co 3d": 16, "Ga 4p": 4, "the rest": 9}, "states_at_the_fermi_level_per_eV_per_atom_of_its_element": {"Nb 4d": 0.9, "Co 3d": 0.82, "Ga 4s": 0.021, "Ga 4p": 0.2}}, "structure": {"cell": {"a": 6.223, "c": 5.058}, "sites": [["Nb", "8m", 0.145, 0.3314, 0], ["Co", "2a", 0, 0, 0.25], ["Ga", "2c", 0.5, 0.5, 0.25]], "relaxed_in": "r²SCAN", "starting_structure": "a calculated one from the Alexandria database"}, "ground_state": {"method": "r²SCAN", "program": "our DFT code", "energy_above_hull_meV_per_atom": 32, "magnetic_order": "none"}, "notes_on_the_results": {"notes": ["Within 1.5 eV of the Fermi level the density of states, per eV and atom and averaged over about 0.1 eV, is highest (1.43) at −0.60 eV. Within 1.5 eV of the Fermi level it is lowest (0.69) at +1.20 eV."]}, "run_times": {"this_property": ["Our DFT code, r²SCAN single point with density of states (12 atoms, 252 k-points, 1,573-point k-mesh for the density of states): 25 s on 16 vCPUs (AMD EPYC)."]}}